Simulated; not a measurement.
{"formula": "RhSbSe4", "space_group": "C2/m", "property": "electronic permittivity and Born charges", "method": {"name": "HSE06 perturbation theory, with the ions held, on the structure from r²SCAN+rVV10", "program": "dft", "known_error": "In our tests of HSE06 on 19 crystals without moments, the electronic permittivity was typically 2% from the measured one, and at worst 35% too low."}, "notes": ["The structure's stability wasn't tested in HSE06.", "The values leave out spin–orbit coupling."], "caution": "Some of these results are doubtful; see the notes after them.", "values": {"electronic_permittivity": null, "refractive_index": null, "principal_refractive_indices": null, "birefringence": null, "reflectance_below_the_gap": null, "electronic_polarisability_Å3_per_formula_unit": null, "electronic_permittivity_tensor": null, "born_charges_e": null}, "structure": {"cell": {"a": 11.935, "b": 3.738, "c": 6.463, "beta": 100.68}, "sites": [["Rh", "2a", 0, 0, 0], ["Sb", "2d", 0, 0.5, 0.5], ["Se", "4i", 0.1279, 0, 0.3518], ["Se", "4i", 0.3839, 0, 0.1098]], "relaxed_in": "r²SCAN+rVV10", "starting_structure": "a calculated one from the Alexandria database"}, "ground_state": {"method": "r²SCAN+rVV10", "program": "dft", "energy_above_hull_meV_per_atom": 0, "magnetic_order": "none"}, "notes_on_the_results": {"notes": ["Those differ slightly, which adds to the error of any difference between the runs, and can by itself fail a check.", "The numbers that follow are only as calculated, and are too unsure to count as results. The response to a field didn't converge with the k-points of our usual mesh, and no finer one was run.", "Electronic permittivity ε∞, with the ions held: 13.16 along b, and from 8.16 to 12.92 in the plane of a and c, with a mean of 11.41. Well below the gap and above the vibrations, the mean gives a refractive index of 3.378, and the birefringence is 0.771. Light that passes straight through the layers has indices of 3.588 and 3.627, which differ by 0.039.", "Born charges in e, as means over directions: Rh −0.11 (principal values −1.53, −0.26 and +1.45), Sb +4.26 (principal values +1.32, +5.56 and +5.91), Se1 −1.36 (principal values −1.92, −1.74 and −0.42), Se2 −0.72 (principal values −1.76, −0.62 and +0.24).", "Where the gap without exact exchange is narrow or closed, as it is here, HSE06's electronic permittivity can be far off.", "The remaining notes are on the crystal's structure and ground state.", "In r²SCAN+rVV10, a gap as narrow as this crystal's is often half the real one, or less."]}, "run_times": {"this_property": ["HSE06 single point (6 atoms, 72 k-points): 17 s on 16 vCPUs (Intel Xeon).", "HSE06 DFPT permittivity and Born charges with their ground state (6 atoms, 72 k-points): 25 min on 16 vCPUs (Intel Xeon).", "r²SCAN DFPT permittivity and Born charges with their ground state (6 atoms, 72 k-points): 89 s on 16 vCPUs (Intel Xeon).", "r²SCAN DFPT permittivity and Born charges with their ground state (6 atoms, 288 k-points, further k-points of its own for the field's response): 47 s on 16 vCPUs (AMD EPYC).", "Together these used 7.2 vCPU-hours."]}}